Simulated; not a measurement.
{"material": "amorphous Ti₀.₈Al₀.₂O₁.₉ on GaAs", "family": "amorphous insulators on silicon, germanium and other cubic channels", "design": {"channel": "GaAs", "host": "Ti", "guest": "Al", "share": 0.2, "nitrogen": 0}, "what": "one cell of amorphous Ti₀.₈Al₀.₂O₁.₉", "formula": "Al8Ti32O76", "method": "Quenched from the melt with the learned potential PET-MAD, which also gave the vibrations, and relaxed with its cell in r²SCAN (our DFT code). The gap with vibrations is from one snapshot, so its difference from the gap at rest is noisy. A gap is at Γ. It passes over one filled level for every 20 anions, and up to as many empty ones that are spread over fewer than ten atoms. The number of empty levels that are passed over is 1 in r²SCAN, 1 in HSE06, and in dielectric-dependent PBE0 1 at rest and 2 in the snapshot. So those four gaps may not all end on the same level. With 1 empty level passed over in each, and the same filled ones, the gaps would be 3.49, 4.73, 5.33 and 4.98 eV. Our DFT code is version 0.2.0, and VASP is version 6.6.1, in our patched build r10. PET-MAD gives forces in two ways, as the gradient of its energy and by a quicker direct prediction, which needn't agree with it. This cell was quenched with the gradient, and the glasses in the method's own check against measurements with the direct forces. The optical permittivity is from r²SCAN in VASP.", "check_against_measurements": {"summary": "This method failed its check, against internal photoemission from one group on 12 channels and photoemission from seven groups on silicon. Between channels, a change in the insulator's conduction edge over the channel's valence edge was 0.68 eV off (root mean square), where 0.5 was allowed and predicting no change gives 0.70. A change of insulator was 0.69 eV off for electrons, against 0.64, and 0.87 for holes, against 0.92. Without silica, both were about twice as far off as predicting no change. Against internal photoemission, the conduction edges of insulators other than silica lay 0.5 eV too low on silicon, on average, and 0.5 eV too high on germanium. Barriers for holes were 0.7 eV too high on average, and Al₂O₃'s and HfO₂'s on silicon 0.9 to 2.3 eV too high. Nine of the alloy channels weren't compared, SiGe among them. The channel's gap, which the barrier for electrons subtracts, is unchecked, as are the density, the permittivity and the bonds.", "properties": {}}, "caveats": ["By our own rule, a cell is partly crystallised if its cations' strongest Bragg peak is over half a perfect crystal's. Glassy ones have 0.15 to 0.4 of it, and some lie between.", "The hybrid's gaps of these glasses can miss those of real films by about 2 eV either way. Silica's is 9.9 eV against a measured 8.9 (Afanas'ev and Stesmans, 2000)."], "quench_ps": 14.4, "partly_crystallised": false, "density_g_cm3": 3.251, "optical_permittivity_zz": 4.279, "gap_ev": {"r2scan": 3.494, "hse06": 4.726, "dielectric_dependent_pbe0": 5.334, "dielectric_dependent_pbe0_with_vibrations": 5.065}, "cations": {"Al": {"anions_around": 4.5, "median_bond_angstrom": 1.777}, "Ti": {"anions_around": 5.156, "median_bond_angstrom": 1.915}}, "largest_force_left_ev_angstrom": 0.048, "structure_from_learned_potential": {"lattice_angstrom": [[11.544, 0.0, 0.0], [0.0, 11.544, 0.0], [0.0, 0.0, 11.544]], "sites_fractional": [["Al", 0.0987, 0.4272, 0.9202], ["O", 0.0365, 0.2463, 0.2553], ["O", 0.9635, 0.3794, 0.8266], ["O", 0.9768, 0.681, 0.6663], ["O", 0.5532, 0.3269, 0.7121], ["O", 0.548, 0.0948, 0.6478], ["Ti", 0.96, 0.3677, 0.195], ["Al", 0.8921, 0.6435, 0.2995], ["O", 0.9946, 0.1554, 0.7257], ["Ti", 0.0235, 0.8727, 0.3625], ["O", 0.8392, 0.0, 0.5748], ["O", 0.1468, 0.4659, 0.4345], ["Ti", 0.3591, 0.4237, 0.0583], ["Ti", 0.8892, 0.8846, 0.0731], ["O", 0.6443, 0.853, 0.4463], ["O", 0.3403, 0.058, 0.5488], ["O", 0.8264, 0.5089, 0.9221], ["Ti", 0.1119, 0.1236, 0.3293], ["O", 0.9148, 0.269, 0.5292], ["O", 0.7456, 0.7039, 0.5865], ["Ti", 0.3482, 0.6284, 0.2465], ["Al", 0.7, 0.039, 0.6478], ["O", 0.2499, 0.9623, 0.0959], ["O", 0.8321, 0.3532, 0.3335], ["Al", 0.4839, 0.3733, 0.3189], ["Ti", 0.0895, 0.8065, 0.6707], ["O", 0.4026, 0.324, 0.2018], ["O", 0.9666, 0.03, 0.3663], ["O", 0.2261, 0.8479, 0.5869], ["O", 0.7181, 0.1727, 0.5561], ["O", 0.2487, 0.1371, 0.2633], ["O", 0.4982, 0.7231, 0.7125], ["O", 0.9792, 0.5169, 0.2457], ["O", 0.3308, 0.594, 0.601], ["Ti", 0.0085, 0.0556, 0.8453], ["Ti", 0.6622, 0.7509, 0.7208], ["O", 0.4539, 0.076, 0.1488], ["O", 0.7508, 0.6278, 0.2483], ["O", 0.7016, 0.2774, 0.9197], ["Ti", 0.1274, 0.5684, 0.3177], ["Ti", 0.9871, 0.3055, 0.6764], ["O", 0.901, 0.4586, 0.6441], ["Ti", 0.5448, 0.2866, 0.8594], ["O", 0.6471, 0.5908, 0.0462], ["O", 0.2762, 0.1572, 0.7224], ["O", 0.0262, 0.8828, 0.1664], ["Ti", 0.8539, 0.3516, 0.9572], ["Al", 0.1646, 0.8362, 0.1148], ["O", 0.468, 0.8654, 0.0351], ["O", 0.0641, 0.5658, 0.8529], ["Al", 0.7196, 0.3225, 0.234], ["Ti", 0.4725, 0.8024, 0.8911], ["Ti", 0.8568, 0.1096, 0.4753], ["Ti", 0.3008, 0.9323, 0.4683], ["O", 0.436, 0.5412, 0.1337], ["Ti", 0.8412, 0.4147, 0.4885], ["O", 0.4174, 0.8141, 0.5101], ["O", 0.3328, 0.3417, 0.534], ["Ti", 0.2089, 0.6537, 0.9025], ["Ti", 0.8847, 0.7134, 0.5326], ["Ti", 0.7693, 0.1151, 0.9215], ["O", 0.7454, 0.0596, 0.3703], ["Ti", 0.4145, 0.0601, 0.7157], ["O", 0.224, 0.529, 0.2019], ["O", 0.2348, 0.4979, 0.9749], ["O", 0.6121, 0.428, 0.2508], ["O", 0.1305, 0.3322, 0.6352], ["O", 0.6477, 0.0472, 0.9999], ["O", 0.7842, 0.9521, 0.1688], ["O", 0.7948, 0.6655, 0.797], ["O", 0.0127, 0.3873, 0.0431], ["O", 0.815, 0.3499, 0.1176], ["O", 0.4096, 0.4946, 0.371], ["O", 0.1425, 0.0846, 0.9144], ["O", 0.0395, 0.7104, 0.3092], ["O", 0.3891, 0.9231, 0.3272], ["Ti", 0.3529, 0.7382, 0.648], ["O", 0.29, 0.7654, 0.1803], ["O", 0.258, 0.6472, 0.382], ["Ti", 0.3832, 0.9215, 0.1548], ["Ti", 0.2381, 0.2276, 0.5806], ["O", 0.1376, 0.752, 0.9931], ["O", 0.8571, 0.7983, 0.3659], ["O", 0.2092, 0.7226, 0.7513], ["O", 0.5908, 0.9132, 0.2483], ["O", 0.1661, 0.9414, 0.3704], ["O", 0.012, 0.8324, 0.519], ["O", 0.1793, 0.3163, 0.8548], ["O", 0.5076, 0.6921, 0.2819], ["O", 0.9081, 0.1956, 0.9421], ["O", 0.842, 0.746, 0.0319], ["O", 0.6965, 0.4028, 0.5291], ["O", 0.6684, 0.8973, 0.6985], ["O", 0.3647, 0.6922, 0.9114], ["Ti", 0.2557, 0.1939, 0.889], ["Ti", 0.6142, 0.5851, 0.1913], ["O", 0.0438, 0.9186, 0.7636], ["O", 0.4398, 0.1628, 0.8554], ["O", 0.7545, 0.0986, 0.7762], ["O", 0.4656, 0.3909, 0.9478], ["Ti", 0.2973, 0.4925, 0.4839], ["O", 0.6593, 0.1902, 0.1976], ["Ti", 0.7381, 0.9127, 0.3298], ["Ti", 0.5126, 0.8242, 0.3737], ["Ti", 0.5999, 0.2735, 0.5619], ["Al", 0.7469, 0.6551, 0.9482], ["O", 0.5303, 0.2751, 0.4241], ["O", 0.4081, 0.9189, 0.7847], ["O", 0.1386, 0.167, 0.4736], ["O", 0.8884, 0.5778, 0.4447], ["Al", 0.3483, 0.1875, 0.1642], ["O", 0.2961, 0.2515, 0.036], ["O", 0.8903, 0.9814, 0.9443], ["Ti", 0.9168, 0.5522, 0.779], ["Ti", 0.6195, 0.051, 0.1508], ["O", 0.6267, 0.7542, 0.8891]]}, "structure_after_r2scan": {"lattice_angstrom": [[11.603, 0.2, -0.067], [0.2, 11.131, 0.005], [-0.067, 0.005, 11.723]], "sites_fractional": [["Al", 0.0938, 0.4304, 0.9223], ["O", 0.0351, 0.2387, 0.2493], ["O", 0.9646, 0.3813, 0.8269], ["O", 0.9736, 0.6824, 0.6635], ["O", 0.5517, 0.3423, 0.7128], ["O", 0.5508, 0.1074, 0.6486], ["Ti", 0.9567, 0.3635, 0.1904], ["Al", 0.8907, 0.6434, 0.3029], ["O", 0.9964, 0.155, 0.7233], ["Ti", 0.0271, 0.8709, 0.3642], ["O", 0.8315, 0.9848, 0.5651], ["O", 0.1547, 0.4505, 0.4252], ["Ti", 0.357, 0.4266, 0.0618], ["Ti", 0.8906, 0.8841, 0.0786], ["O", 0.6454, 0.8712, 0.4497], ["O", 0.3458, 0.059, 0.5532], ["O", 0.8182, 0.5088, 0.9156], ["Ti", 0.1178, 0.1213, 0.3336], ["O", 0.9174, 0.2699, 0.5289], ["O", 0.7425, 0.7008, 0.5894], ["Ti", 0.3491, 0.6268, 0.2515], ["Al", 0.7006, 0.0372, 0.6452], ["O", 0.2513, 0.9727, 0.1001], ["O", 0.8305, 0.3495, 0.3315], ["Al", 0.4899, 0.3665, 0.3157], ["Ti", 0.09, 0.8035, 0.6677], ["O", 0.4065, 0.3219, 0.1997], ["O", 0.9681, 0.0324, 0.3726], ["O", 0.2277, 0.8497, 0.5871], ["O", 0.724, 0.1782, 0.5666], ["O", 0.253, 0.1446, 0.2718], ["O", 0.4959, 0.7145, 0.7146], ["O", 0.9787, 0.5131, 0.2475], ["O", 0.3316, 0.5877, 0.597], ["Ti", 0.0071, 0.057, 0.8463], ["Ti", 0.6581, 0.7469, 0.7217], ["O", 0.4526, 0.0727, 0.146], ["O", 0.7494, 0.6284, 0.2535], ["O", 0.7002, 0.2746, 0.9143], ["Ti", 0.1301, 0.5599, 0.3132], ["Ti", 0.9881, 0.3101, 0.6749], ["O", 0.8929, 0.4614, 0.6452], ["Ti", 0.5431, 0.2959, 0.8567], ["O", 0.6493, 0.5944, 0.0507], ["O", 0.2756, 0.1535, 0.7257], ["O", 0.0279, 0.8876, 0.1695], ["Ti", 0.8527, 0.3496, 0.9551], ["Al", 0.1646, 0.8459, 0.1135], ["O", 0.4689, 0.8579, 0.0414], ["O", 0.0579, 0.5747, 0.8559], ["Al", 0.7226, 0.3134, 0.2309], ["Ti", 0.4691, 0.8002, 0.8954], ["Ti", 0.8572, 0.1098, 0.4787], ["Ti", 0.3038, 0.9319, 0.4713], ["O", 0.4367, 0.545, 0.1359], ["Ti", 0.8355, 0.4159, 0.4846], ["O", 0.4205, 0.81, 0.5099], ["O", 0.3402, 0.3336, 0.5378], ["Ti", 0.2069, 0.6578, 0.9027], ["Ti", 0.879, 0.7206, 0.5335], ["Ti", 0.7678, 0.1061, 0.9166], ["O", 0.7484, 0.0803, 0.368], ["Ti", 0.4194, 0.0639, 0.7166], ["O", 0.2299, 0.5215, 0.2008], ["O", 0.2281, 0.5018, 0.9783], ["O", 0.6137, 0.4238, 0.2497], ["O", 0.1309, 0.3381, 0.6357], ["O", 0.6468, 0.0351, 0.9875], ["O", 0.7825, 0.9564, 0.1704], ["O", 0.7985, 0.6802, 0.8018], ["O", 0.0076, 0.3872, 0.0404], ["O", 0.8137, 0.3429, 0.1143], ["O", 0.412, 0.4903, 0.3704], ["O", 0.1427, 0.083, 0.9119], ["O", 0.0366, 0.7071, 0.309], ["O", 0.3917, 0.9274, 0.3301], ["Ti", 0.353, 0.7338, 0.6478], ["O", 0.2859, 0.7674, 0.1829], ["O", 0.2526, 0.6455, 0.3807], ["Ti", 0.3829, 0.9172, 0.1583], ["Ti", 0.2387, 0.2259, 0.5835], ["O", 0.1393, 0.7676, 0.9886], ["O", 0.8561, 0.8027, 0.3676], ["O", 0.2108, 0.7172, 0.7484], ["O", 0.595, 0.9132, 0.2498], ["O", 0.1694, 0.9398, 0.3694], ["O", 0.0176, 0.8285, 0.5161], ["O", 0.1811, 0.3208, 0.8536], ["O", 0.5051, 0.6938, 0.2852], ["O", 0.9082, 0.1901, 0.934], ["O", 0.8424, 0.7422, 0.038], ["O", 0.6923, 0.4087, 0.5249], ["O", 0.654, 0.8974, 0.6959], ["O", 0.3629, 0.6889, 0.9121], ["Ti", 0.2568, 0.1925, 0.8901], ["Ti", 0.6155, 0.5867, 0.1927], ["O", 0.0399, 0.9152, 0.7611], ["O", 0.4419, 0.1691, 0.8529], ["O", 0.7665, 0.0823, 0.7736], ["O", 0.4611, 0.3977, 0.9493], ["Ti", 0.3002, 0.4859, 0.4798], ["O", 0.6566, 0.1849, 0.1831], ["Ti", 0.7384, 0.9253, 0.3329], ["Ti", 0.5174, 0.8288, 0.3772], ["Ti", 0.597, 0.277, 0.5651], ["Al", 0.7459, 0.6579, 0.9506], ["O", 0.5366, 0.2688, 0.4243], ["O", 0.4088, 0.9213, 0.7902], ["O", 0.1404, 0.1654, 0.4767], ["O", 0.8883, 0.5798, 0.4467], ["Al", 0.3443, 0.1862, 0.1647], ["O", 0.2928, 0.2528, 0.0371], ["O", 0.8951, 0.9753, 0.9489], ["Ti", 0.9145, 0.5575, 0.7778], ["Ti", 0.6171, 0.0427, 0.1372], ["O", 0.6225, 0.751, 0.8891]]}, "run_times": ["r²SCAN and HSE06 on the channel's crystal in our DFT code (8 atoms): 46 s on 16 vCPUs (Intel Xeon).", "melt and quench of the insulator on the channel with PET-MAD, 10 runs (245 atoms): 819 to 1,539 s each on 16 vCPUs (AMD EPYC, Intel Xeon).", "r²SCAN relaxation of the stack in our DFT code, 10 runs (245 atoms): 288 to 1,048 s each on 16 vCPUs (AMD EPYC, Intel Xeon).", "melt, quench and vibrations of the glass with PET-MAD, on its energy's gradient, 6 runs (116 atoms): 3,878 to 4,154 s each on 4 vCPUs (AMD EPYC).", "r²SCAN relaxation of the glass in our DFT code, 6 runs (116 atoms): 166 to 371 s each on 16 vCPUs (AMD EPYC).", "levels of the glass in our DFT code, once with HSE06 and twice with dielectric-dependent PBE0, 6 runs (116 atoms): 384 to 989 s each on 16 vCPUs (AMD EPYC, Intel Xeon)."]}